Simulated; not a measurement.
{"formula": "AgTi2Te4", "space_group": "P-1", "property": "magnetic ground state among collinear orders", "method": {"name": "r²SCAN+rVV10", "program": "dft", "known_error": "On metals with no moment on V to Ni or in an f shell in our tests, it told rightly whether a magnet has a net moment or is an antiferromagnet in 4 of 7, gave moments to 7 of 18 that have no magnetic order, and made weak magnets' moments several times too large. Its competing phases and elements may have used any of our builds. Put on one zero, their energies agreed within 0.13 meV per atom in nine of ten, but about one magnetic run in fifty ended in another state."}, "notes": ["The moments are spins alone, and a site's is that within a sphere whose radius is about 0.4 of its atom's shortest bond.", "The values with spin–orbit coupling rest on a further run, with no atom moved and the spins started along c. All the others leave it out.", "r²SCAN+rVV10 can give a metal moments that are too large, or that the real one lacks, and can choose the wrong order."], "caution": "Some of these results are doubtful; see the notes after them.", "values": {"magnetic_order": "antiferromagnetic", "kind_of_order_is_decided_in_this_method": false, "net_moment_μB_per_formula_unit": 0.0, "site_moments_μB": {"Ti": [0.52, -0.52]}, "with_spin_orbit": {"sizes_of_spin_moments_μB": {"Ti": 0.53}}, "without_it_on_the_same_k_points": {"sizes_of_spin_moments_μB": {"Ti": 0.52}}, "list_of_orders": [{"order": "spins opposed in none of the Ti–Ti pairs at 3.53 Å, none at 4.42 Å and all at 6.66 Å", "energy_meV_per_magnetic_atom": -0.2}, {"order": "parallel spins", "energy_meV_per_magnetic_atom": 0}, {"order": "spins opposed in none of the Ti–Ti pairs at 3.53 Å, all at 4.42 Å and none at 6.66 Å", "energy_meV_per_magnetic_atom": 6.5}, {"order": "spins opposed in none of the Ti–Ti pairs at 3.53 Å, all at 4.42 Å and all at 6.66 Å", "energy_meV_per_magnetic_atom": 6.9}, {"order": "the ground state's order (spins opposed in half of the Ti–Ti pairs at 3.53 Å, half at 4.42 Å and all at 6.66 Å)", "energy_meV_per_magnetic_atom": 16.0}]}, "structure": {"cell": {"a": 3.911, "b": 6.883, "c": 7.724, "alpha": 115.5, "beta": 103.18, "gamma": 90.61}, "sites": [["Ag", "1a", 0, 0, 0], ["Ti", "2i", 0.2127, 0.2809, 0.4934], ["Te", "2i", 0.1461, 0.4679, 0.24], ["Te", "2i", 0.3662, 0.0318, 0.7202]], "relaxed_in": "r²SCAN+rVV10", "starting_structure": "a calculated one from the Alexandria database"}, "ground_state": {"method": "r²SCAN+rVV10", "program": "dft", "energy_above_hull_meV_per_atom": 47}, "notes_on_the_results": {"notes": ["By their coarse meshes of k-points, the list's energies can be several meV off.", "The crystal's relaxation began in space group C2/m with 7 atoms in the primitive cell, and didn't keep that symmetry.", "The magnetic order is undecided, since the lowest states are too close to rank with confidence. One of them has a net moment of 1.1 μB per formula unit, and the values are for another. Spins are parallel out to 3.43 Å, and opposed in all of the Ti–Ti pairs at 3.69 Å and in all at 3.91 Å. The spins form alternating (110) layers, 3.1 Å apart.", "This is the lowest state found from 14 collinear starts. The list's distances and energies, per Ti, are from rougher runs with fewer k-points, on the structure to which parallel spins first relaxed. With the two compared states relaxed and with the full k-points, this state lies 1.4 meV per Ti below parallel spins. The order that is lowest in the list ends 12.7 meV per Ti above this one. It seems to lack the change of structure that this one has. So that difference may be no coupling of the spins, and the pattern of the opposed spins is in doubt. The list leaves out further states, from +11.7 up.", "This order ends lower than in the list, after a relaxation that strains the crystal by up to 1.8% and shifts atoms by up to 0.13 Å.", "Parallel spins gain 11.4 meV per Ti by a distortion that changes the crystal's symmetry, to which an opposed order led, and the comparison allows for that."]}}